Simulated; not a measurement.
{"formula": "Ba5Sb2O10", "space_group": "Cmc2_1", "property": "Mössbauer parameters", "of": {"nucleus": "121Sb"}, "method": {"name": "r²SCAN", "program": "dft", "known_error": "In our tests its isomer shifts missed 16 measured ones by 0.5 mm/s on average, and its quadrupole couplings missed 83 measured ones of various elements, three of them Sb's, by 10% in the median."}, "notes": ["The parameters are for atoms at rest. Velocities are for the γ ray of 37.13 keV. The coupling is eQVzz, for the ground level's tabulated quadrupole moment Q of −543 mb (Stone, IAEA, INDC(NDS)-0833, 2021). A site's number counts its element's sites in the structure's order.", "The isomer shift is against InSb, from the density at the nucleus by a straight line that is fitted to the measured shifts of 16 sites. In our tests that line put InSb itself at +0.47 mm/s, and not at zero. How well it ranks similar crystals hasn't been tested.", "Spin–orbit coupling is left out, which can move the gradients at and beside Sb. In our tests it moved some heavy elements' by next to nothing, and Bi's in Bi₂Se₃ by over half.", "The remaining notes are on the crystal's structure and ground state.", "The gap in r²SCAN is typically 20 to 30% too narrow, by our tests."], "values": {"sites": {"Sb1": {"isomer_shift_mm_per_s": 7.48, "quadrupole_coupling_mm_per_s": -1.54, "Vzz_1e21_V_per_m2": 3.5, "asymmetry": 0.28, "Vzz_axis": "at 43° to its shortest bond (to O)"}, "Sb2": {"isomer_shift_mm_per_s": 7.5, "quadrupole_coupling_mm_per_s": -1.49, "Vzz_1e21_V_per_m2": 3.39, "asymmetry": 0.04, "Vzz_axis": "at 52° to its shortest bond (to O)"}}, "mean_isomer_shift_mm_per_s": 7.49}, "structure": {"cell": {"a": 6.085, "b": 10.578, "c": 18.121}, "sites": [["Ba", "4a", 0, 0.0019, 0], ["Ba", "4a", 0, 0.0066, 0.2619], ["Ba", "4a", 0, 0.3175, 0.1107], ["Ba", "4a", 0, 0.3294, 0.8813], ["Ba", "4a", 0, 0.3406, 0.6514], ["Sb", "4a", 0, 0.3304, 0.4596], ["Sb", "4a", 0, 0.3422, 0.3015], ["O", "4a", 0, 0.0682, 0.1305], ["O", "4a", 0, 0.1937, 0.3743], ["O", "4a", 0, 0.4806, 0.5205], ["O", "4a", 0, 0.4933, 0.7548], ["O", "8b", 0.2154, 0.4075, 0.3836], ["O", "8b", 0.2323, 0.2403, 0.5099], ["O", "8b", 0.2423, 0.2755, 0.2444]], "relaxed_in": "r²SCAN", "starting_structure": "a guess, made by putting other elements into another crystal's structure, and relaxing or resizing it with learned potentials"}, "ground_state": {"method": "r²SCAN", "program": "dft", "energy_above_hull_meV_per_atom": 0, "magnetic_order": "none"}, "notes_on_the_results": {"notes": ["By Löwdin's projections, Sb1's valence shell holds 0.98 s and 1.83 p electrons, of which the p orbital along the axis of Vzz holds 0.61 electrons, and the two across it 0.61 each on average; Sb2's valence shell holds 0.98 s and 1.83 p electrons, of which the p orbital along the axis of Vzz holds 0.61 electrons, and the two across it 0.61 each on average. These counts move charge from anions to cations, so they compare only between sites with like neighbours, and to about 0.03 electron. In our tests an imbalance of under 0.2 electron followed the gradient poorly. In a few test crystals an s electron was worth about −19 mm/s of shift, and a p electron +1."]}, "run_times": {"this_property": ["r²SCAN single point with electric field gradients (34 atoms, 72 k-points): 28 s on 16 vCPUs (AMD EPYC).", "r²SCAN single point (34 atoms, 72 k-points): 43 s on 16 vCPUs (AMD EPYC).", "Together these used 19 vCPU-minutes."]}}